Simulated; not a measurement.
{"formula": "LuPO4", "space_group": "I4_1/amd", "property": "large polarons", "method": {"name": "r²SCAN, by Fröhlich's model and Feynman's solution of it, from the band masses, the Born charges and the vibrations at Γ", "program": "dft", "known_error": "In our tests on six simple semiconductors and halides, the electrons' coupling lay within 20% of the value that follows from measurements in five (listed by Devreese, arXiv:cond-mat/0004497) and was half of it in CuCl (whose measured phonon we took from memory), and holes, edges of d or f bands and compounds of Pb, Bi or Po weren't tested."}, "notes": ["r²SCAN puts lutetium's filled 4f level too high, which may make the holes too heavy. In our tests on 66 wide-gap oxides of Lu, their conductivity mass in r²SCAN was typically 1.5 times that on HSE06's bands, and in 20 it was over twice that.", "Masses are in electron masses, at the polar phonons' energy from each band edge, and α is the Fröhlich coupling. The model leaves out short-range forces, which can trap a carrier whatever its α.", "Here k is in the reciprocal vectors of the cell that is given.", "The remaining notes are on the crystal's structure and ground state.", "The gap in r²SCAN is typically 20 to 30% too narrow, by our tests."], "values": {"electron_frohlich_coupling": 2.07, "electron_polaron_binding_meV": 141, "electron_polaron_mass_m_e": 0.71, "hole_frohlich_coupling": 5.58, "hole_polaron_binding_meV": null, "hole_polaron_mass_m_e": null, "mean_longitudinal_polar_phonon_meV": 67}, "structure": {"origin_choice": 2, "cell": {"a": 6.796, "c": 5.955}, "sites": [["Lu", "4a", 0, 0.75, 0.125], ["P", "4b", 0, 0.25, 0.375], ["O", "16h", 0, 0.0733, 0.213]], "relaxed_in": "r²SCAN", "starting_structure": "a measured one from the Crystallography Open Database"}, "ground_state": {"method": "r²SCAN", "program": "dft", "energy_above_hull_meV_per_atom": 0, "magnetic_order": "none"}, "notes_on_the_results": {"notes": ["ε∞ is 3.17 and ε₀ is 8.66, and 1/ε∞ − 1/ε₀, as a mean over directions, is 0.200. The longitudinal polar modes that screen most lie between 34 and 145 meV. One mean stands for them only roughly.", "Electrons, at Γ: the conductivity mass is 0.48, and α uses ⟨√m⟩² = 0.48. Summed over the polar modes, α is 2.07, and with a mean phonon of 67 meV the length √(ħ/2mω) is 10.9 Å. The polaron is bound by 141 meV, and its mass is 0.71.", "Holes, at Γ: the conductivity mass is 3.2, and α uses ⟨√m⟩² = 3.6. Summed over the polar modes, α is 5.58, and with a mean phonon of 67 meV the length √(ħ/2mω) is 4.0 Å. The polaron is bound by 415 meV, and its mass is 36. With the band's anisotropy, the coupling is taken to add to the polaron's mass as α = 6.68 would in a round band. By direction and band, the masses run from about 2.2 to 9.4 or more, so one mass stands for them only roughly. The polaron's binding and mass count as no value, since so strongly coupled a carrier may well trap itself and hop, which a large polaron's model doesn't describe. Another valley at a point near k = (0.19, 0, 0.46), 0.10 eV further from the gap, is left out."]}, "run_times": {"this_property": ["r²SCAN DFPT Γ-point phonons, permittivity and Born charges with their ground state (12 atoms, 4×4×4 k-mesh, further k-points of its own for the field's response): 13 s on 16 vCPUs (AMD EPYC).", "r²SCAN single point with band energies, 4 runs (12 atoms, 4×4×4 k-mesh): from 5 s (bands at 6 k-points) to 9 s (bands at 49 k-points) on 4 vCPUs (AMD EPYC), summing to 26 s.", "Together these used 5.2 vCPU-minutes."]}}